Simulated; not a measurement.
{"formula": "CaMg2(PO4)2", "space_group": "P-3", "property": "infrared spectrum", "method": {"name": "r²SCAN, from the harmonic vibrations at Γ and the Born charges", "program": "dft", "known_error": "In our tests of r²SCAN on 200 measured infrared and Raman lines of 41 crystals, half of the frequencies were within 1.6% and nine in ten within 7%, soft ones worst, but no intensity was compared with a measurement."}, "notes": ["By symmetry, the optical modes are 6Ag + 6Eg, seen in Raman spectra alone; and 6Au + 6Eu, seen in infrared spectra alone.", "Only a few kinds of bond are examined in naming a mode's motion, so it may also stretch others.", "The lines are at their harmonic, transverse frequencies. Stability away from Γ wasn't calculated. Intensities are areas, averaged over directions and for a mole of the formula as it's written. A relative one has the largest as 100, and is null where symmetry forbids the line. Brackets give the direction of the field that is absorbed. Only the main shares of the kinetic energy are given.", "The remaining notes are on the crystal's structure and ground state.", "The gap in r²SCAN is typically 20 to 30% too narrow, by our tests."], "structure": {"cell": {"a": 5.152, "c": 7.576}, "sites": [["Ca", "1a", 0, 0, 0], ["Mg", "2d", "1/3", "2/3", 0.2958], ["P", "2d", "1/3", "2/3", 0.7439], ["O", "2d", "1/3", "2/3", 0.5448], ["O", "6g", 0.0411, 0.3946, 0.8137]], "relaxed_in": "r²SCAN", "starting_structure": "a calculated one, made by putting other elements into a structure from the Materials Project or the Crystallography Open Database and relaxing it with the learned potential PET-OMat"}, "values": {"infrared_active_lines": 12, "strongest_line_cm-1": 995, "its_intensity_km_per_mol": 3200, "total_intensity_km_per_mol": 7918, "highest_polar_longitudinal_frequency_cm-1": 1267, "lines": [{"frequency_cm-1": 92, "symmetry": "Eu (⊥ c)", "relative_intensity": 4, "raman_active": false, "kinetic_energy": "O 90%", "motion": "turns PO₄ groups"}, {"frequency_cm-1": 101, "symmetry": "Eg", "relative_intensity": null, "raman_active": true, "kinetic_energy": "O 55%, Mg 26%, P 19%", "motion": "shifts PO₄ groups"}, {"frequency_cm-1": 180, "symmetry": "Eg", "relative_intensity": null, "raman_active": true, "kinetic_energy": "O 86%", "motion": "turns PO₄ groups"}, {"frequency_cm-1": 190, "symmetry": "Ag", "relative_intensity": null, "raman_active": true, "kinetic_energy": "O 57%, P 28%", "motion": "shifts PO₄ groups"}, {"frequency_cm-1": 205, "symmetry": "Eu (⊥ c)", "relative_intensity": 11, "raman_active": false, "kinetic_energy": "Ca 81%"}, {"frequency_cm-1": 220, "symmetry": "Au (∥ c)", "relative_intensity": 6, "raman_active": false, "kinetic_energy": "O 54%, Ca 44%"}, {"frequency_cm-1": 296, "symmetry": "Au (∥ c)", "relative_intensity": 0, "raman_active": false, "kinetic_energy": "O 45%, Ca 42%"}, {"frequency_cm-1": 338, "symmetry": "Ag", "relative_intensity": null, "raman_active": true, "kinetic_energy": "O 73%, Mg 16%", "motion": "turns PO₄ groups"}, {"frequency_cm-1": 345, "symmetry": "Eu (⊥ c)", "relative_intensity": 20, "raman_active": false, "kinetic_energy": "O 52%, Mg 46%"}, {"frequency_cm-1": 361, "symmetry": "Ag", "relative_intensity": null, "raman_active": true, "kinetic_energy": "O 48%, Mg 47%"}, {"frequency_cm-1": 362, "symmetry": "Eg", "relative_intensity": null, "raman_active": true, "kinetic_energy": "O 54%, Mg 44%"}, {"frequency_cm-1": 449, "symmetry": "Au (∥ c)", "relative_intensity": 14, "raman_active": false, "kinetic_energy": "Mg 68%, O 25%", "motion": "stretches Mg–O"}, {"frequency_cm-1": 472, "symmetry": "Eu (⊥ c)", "relative_intensity": 9, "raman_active": false, "kinetic_energy": "O 66%, Mg 23%", "motion": "bends PO₄ groups"}, {"frequency_cm-1": 482, "symmetry": "Eg", "relative_intensity": null, "raman_active": true, "kinetic_energy": "O 71%, Mg 20%", "motion": "bends PO₄ groups"}, {"frequency_cm-1": 593, "symmetry": "Eu (⊥ c)", "relative_intensity": 17, "raman_active": false, "kinetic_energy": "O 75%, P 21%", "motion": "bends PO₄ groups"}, {"frequency_cm-1": 595, "symmetry": "Eg", "relative_intensity": null, "raman_active": true, "kinetic_energy": "O 76%, P 20%", "motion": "bends PO₄ groups"}, {"frequency_cm-1": 604, "symmetry": "Au (∥ c)", "relative_intensity": 9, "raman_active": false, "kinetic_energy": "O 68%, P 31%", "motion": "bends PO₄ groups"}, {"frequency_cm-1": 680, "symmetry": "Ag", "relative_intensity": null, "raman_active": true, "kinetic_energy": "O 64%, Mg 21%, P 15%", "motion": "bends PO₄ groups"}, {"frequency_cm-1": 961, "symmetry": "Au (∥ c)", "relative_intensity": 5, "raman_active": false, "kinetic_energy": "O 91%", "motion": "stretches P–O"}, {"frequency_cm-1": 969, "symmetry": "Ag", "relative_intensity": null, "raman_active": true, "kinetic_energy": "O 94%", "motion": "stretches P–O symmetrically"}, {"frequency_cm-1": 995, "symmetry": "Eu (⊥ c)", "relative_intensity": 100, "raman_active": false, "kinetic_energy": "O 58%, P 42%", "motion": "stretches P–O antisymmetrically"}, {"frequency_cm-1": 1004, "symmetry": "Eg", "relative_intensity": null, "raman_active": true, "kinetic_energy": "O 57%, P 43%", "motion": "stretches P–O antisymmetrically"}, {"frequency_cm-1": 1178, "symmetry": "Au (∥ c)", "relative_intensity": 50, "raman_active": false, "kinetic_energy": "O 70%, P 29%", "motion": "stretches P–O antisymmetrically"}, {"frequency_cm-1": 1197, "symmetry": "Ag", "relative_intensity": null, "raman_active": true, "kinetic_energy": "O 64%, P 36%", "motion": "stretches P–O antisymmetrically"}]}, "ground_state": {"method": "r²SCAN", "program": "dft", "energy_above_hull_meV_per_atom": 26, "magnetic_order": "none"}, "notes_on_the_results": {"notes": ["The Born charges, as means over directions and each element's atoms, are 2.46 for Ca, 2.01 for Mg, 3.30 for P and −1.64 for O. A line's dipole needn't follow from the mean Born charges, since their principal values run from −2.59 to −1.07 for O."]}, "run_times": {"this_property": ["r²SCAN DFPT Γ-point phonons, permittivity and Born charges with their ground state (13 atoms, 75 k-points, further k-points of its own for the field's response): 27 s on 16 vCPUs (Intel Xeon)."]}}